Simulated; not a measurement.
{"formula": "Sr2FeMoO6", "space_group": "P2_1/c", "property": "refractive index and optical absorption", "method": {"name": "r²SCAN+U by independent particles, moved to HSE06's gap, without excitons, local fields, phonons or spin–orbit coupling", "program": "dft", "known_error": "We have no test on magnets, and in our tests on 54 other crystals with direct gaps over 1.2 eV, it missed the refractive index measured below the gap by 3% on average."}, "notes": ["In a magnet one shift for all transitions is crude, and those within an ion's own shell, which colour many such crystals, are missing.", "The onsets share the error of HSE06's gap. In our tests on 44 magnetic insulators of 3d metals, HSE06 missed the measured gap, mostly an edge of absorption, by 0.7 eV on average, and was usually too wide.", "Coordinates of k are in the reciprocal axes of the conventional cell.", "The remaining notes are on the crystal's structure and ground state.", "The gap in r²SCAN+U may be too narrow, but a U on Mo or W can also open a gap in a crystal that is really a metal.", "r²SCAN+U can choose the wrong magnetic order, or give one to a crystal that really has none."], "caution": "Some of these results are doubtful; see the notes after them.", "structure": {"cell": {"a": 5.588, "b": 5.571, "c": 9.708, "beta": 125.25}, "sites": [["Sr", "4e", 0.25, 0.0108, 0.7507], ["Fe", "2a", 0, 0, 0], ["Mo", "2d", 0.5, 0, 0.5], ["O", "4e", 0.2212, 0.2226, 0.4786], ["O", "4e", 0.2448, 0.7311, 0.4763], ["O", "4e", 0.2951, 0.0046, 0.2512]], "relaxed_in": "r²SCAN+U (U = 2.5 eV on Fe and 2.7 eV on Mo)", "starting_structure": "a calculated one from the Alexandria database"}, "values": {"refractive_index_at_long_wavelengths": 2.73, "electronic_permittivity": 7.48, "refractive_index_at_589_nm": 1.79, "refractive_index_at_589_nm_by_polarisation": {"perpendicular to the ab plane": 1.36, "along a": 1.95, "along b": 1.98}, "birefringence_at_long_wavelengths": 0.38, "birefringence_at_589_nm": 0.625, "abbe_number": null, "onset_of_direct_absorption_at_1_per_μm_eV": 1.11, "onset_above_band_gap_eV": 0.81, "onset_of_direct_absorption_at_10_per_μm_eV": 1.25, "direct_absorption_at_589_nm_per_μm": 2.9, "efficiency_of_an_ideal_solar_cell_0.5_μm_thick_by_direct_absorption_percent": 3.3}, "ground_state": {"method": "r²SCAN+U", "program": "dft", "energy_above_hull_meV_per_atom": 0, "magnetic_order": "ferrimagnetic"}, "notes_on_the_results": {"notes": ["Every transition is moved up by 0.19 eV, which makes the least direct gap 0.52 eV, as in HSE06. The band gap in HSE06 is 0.30 eV, and without phonons nothing is absorbed between the two.", "The transition across r²SCAN+U's least direct gap, at a point near k = (0.06, 0, 0.44), is weak: its Kane energy 2|p|²/m is 0.03 eV, as a mean over polarisations. That is summed over the 2 transitions within about 0.03 eV of the lowest. The first transition at that point whose mean Kane energy is 1 eV or more lies 0.68 eV higher.", "Direct absorption that is under 1 per μm, but can still matter in a thick piece, begins at the least direct gap of 0.52 eV.", "Some polarisation reaches 1 per μm at 1.08 eV, and at 1.30 eV all of them do, a spread of 0.23 eV. The first polarisation lies at 20° from c and the last along a, 75° apart.", "Up to 8 eV, the mean ε₂, smoothed by 0.1 eV, has peaks of 11 at 1.4 eV, 5.4 at 4.1 eV and 3.9 at 7.0 eV.", "Light of 589 nm lies above the direct gap, so the index there is the real part of a complex one, which we haven't tested and which can change fast with the wavelength. The mean index rises by 0.7189 from 656 to 486 nm, for an Abbe number of 1.1, which doesn't count, since the crystal absorbs at or near those wavelengths.", "Sunlight (AM1.5G) offers 69.0 mA/cm² above the band gap of 0.30 eV, of which a film 500 nm thick on a mirror, with no reflection at its front, absorbs 48.8 by direct transitions. With only the radiative loss of a perfect absorber with that gap, a film's efficiency would be 3.3%.", "Where absorption is strong near so narrow a direct gap, a small error in that gap changes the index greatly, even at long wavelengths. So the index, the permittivity and any birefringence may be far off.", "HSE06 can hold up moments and open a false gap in a compound of a 4d or 5d metal that is really a metal, as many ruthenates and molybdates are."]}, "run_times": {"this_property": ["HSE06 single point with band energies, 4 runs (20 atoms, 36 k-points, spin-polarised): from 61 s to 98 s (both of those: bands at 7 k-points) on 16 vCPUs (AMD EPYC), summing to 5.1 min.", "PBEsol+U single point, 2 runs (20 atoms, 12 k-points, spin-polarised): 9 s each on 4 vCPUs (AMD EPYC).", "PBEsol+U search for the lowest filling of the orbitals (20 atoms, 12 k-points, spin-polarised, light settings): 70 s on 4 vCPUs (AMD EPYC).", "r²SCAN+U single point with independent-particle optics (20 atoms, 150 k-points, 75-point k-mesh for the optics, 186 bands, k·p interpolation between the k-points, spin-polarised): 53 s on 16 vCPUs (AMD EPYC).", "r²SCAN+U single point with independent-particle optics (20 atoms, 150 k-points, 1 k-point for the optics, 64 empty bands, spin-polarised): 62 s on 16 vCPUs (AMD EPYC).", "Together these used 2.0 vCPU-hours."]}}